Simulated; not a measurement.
{"formula": "FeTi4S8", "space_group": "C2/m", "property": "Bader charges", "method": {"name": "r²SCAN, with Bader's analysis of the density", "program": "our DFT code", "known_error": "In our tests on over 100 crystals, our DFT code's and VASP's mean charges of an element differed by 0.01 e in the median, and by about 0.3 e at most, in perchlorates, where our DFT code's match a calculation with all the electrons."}, "notes": ["Sites are numbered by element in the order of the structure's list, and are given only where an element's atoms differ by 0.05 e or more.", "A Bader charge is not an oxidation state: in a salt it's usually smaller, and in an alloy it also counts how the atoms share the space.", "Our own script averages the atoms' charges, and gives any maximum of the density on a bond between two like atoms of a non-metal or metalloid to those atoms.", "Electrons between the atoms, as in an electride, count as an atom's unless the density has a maximum there.", "The remaining notes are on the crystal's structure and ground state.", "Without a U, r²SCAN can turn an insulating sulfide or selenide with moments into a metal, as r²SCAN did GaV₄S₈ in our tests, though most such metals had no gap in HSE06 either.", "r²SCAN can give a metal moments that are too large, or that the real one lacks, and can choose the wrong order."], "values": {"mean_charges_e": {"Fe": 1.07, "Ti": 1.79, "S": -1.03}, "charges_of_unlike_sites_e": {"S1": -1.05, "S2": -0.97, "S3": -1.04}, "mean_basin_volumes_Å3": {"Fe": 10.5, "Ti": 8.9, "S": 23.5}}, "structure": {"cell": {"a": 11.511, "b": 6.866, "c": 8.222, "beta": 133.82}, "sites": [["Fe", "2a", 0, 0, 0], ["Ti", "4h", 0, 0.2598, 0.5], ["Ti", "4i", 0.2551, 0, 0.0063], ["S", "4i", 0.0356, 0, 0.3311], ["S", "4i", 0.4589, 0, 0.6674], ["S", "8j", 0.209, 0.2482, 0.1684]], "relaxed_in": "r²SCAN", "starting_structure": "a calculated one from the Materials Project"}, "ground_state": {"method": "r²SCAN", "program": "our DFT code", "energy_above_hull_meV_per_atom": 0, "magnetic_order": "ferromagnetic"}, "run_times": {"this_property": ["Our DFT code, r²SCAN single point with Bader charges (13 atoms, 360 k-points, spin-polarised): 32 s on 16 vCPUs (AMD EPYC)."]}}